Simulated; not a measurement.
{"formula": "TlPbCo2Br8", "space_group": "R-3", "property": "relaxed structure and formation energy", "method": {"name": "r²SCAN+U+rVV10 (U = 2.3 eV on Co)", "program": "dft", "known_error": "On oxides and halides with a U in our tests, it missed measured formation enthalpies by 0.03 eV per atom and volumes by 2% on average. Its competing phases and elements may have used any of our builds. Put on one zero, their energies agreed within 0.13 meV per atom in nine of ten, but about one magnetic run in fifty ended in another state."}, "notes": ["A learned potential took the relaxation's first steps, and DFT finished it. No distortion of lower symmetry was looked for, except any that an order of spins or orbitals brings, so the crystal may be unstable against one.", "The values with spin–orbit coupling rest on a further run, with no atom moved and the spins started along c. All the others leave it out. In our tests on four compounds of Pb, formation energies lay 0.12 eV per atom below measured enthalpies on average without the coupling, and 0.03 below with it.", "The hull is built from a list of measured and predicted phases of these elements, in the same method. Most of those were relaxed by a learned potential and then loosely by DFT, which in a few left the potential's cell as it was.", "The energies of the metals with a U, and of O₂, F₂ and Cl₂, each have a shift that is fitted to measured formation enthalpies.", "The states at the Fermi level are averaged over about 0.1 eV.", "A label such as Br1 counts that element's sites, in the structure's order.", "The formation energy is relative to hcp Tl, fcc Pb, Co's fitted energy and solid Br₂.", "Our list of phases has no other structure of this formula, so none was compared.", "r²SCAN+U+rVV10 can choose the wrong magnetic order, or give one to a crystal that really has none."], "caution": "Some of these results are doubtful; see the notes after them.", "structure": {"cell": {"a": 6.737, "c": 28.231}, "sites": [["Tl", "3a", 0, 0, 0], ["Pb", "3b", 0, 0, 0.5], ["Co", "6c", 0, 0, 0.253], ["Br", "6c", 0, 0, 0.3361], ["Br", "18f", 0.0208, 0.3664, 0.5597]], "relaxed_in": "r²SCAN+U+rVV10 (U = 2.3 eV on Co)", "before_relaxation": {"source": "a calculated one from the Alexandria database", "space_group": "R-3", "cell": {"a": 6.896, "c": 29.695}, "sites": [["Tl", "3a", 0, 0, 0], ["Pb", "3b", 0, 0, 0.5], ["Co", "6c", 0, 0, 0.2529], ["Br", "6c", 0, 0, 0.3308], ["Br", "18f", 0.0054, 0.3605, 0.561]]}}, "values": {"formation_energy_eV_per_atom": -0.666, "energy_above_hull_meV_per_atom": 120, "band_gap_eV": 0.0, "states_at_fermi_level_per_eV_per_atom": 0.66, "unenhanced_sommerfeld_coefficient_mJ_per_K2_per_mol_of_atoms": 1.55, "density_g_per_cm3": 5.25, "volume_Å3_per_atom": 30.83, "magnetic_order": "ferromagnetic", "kind_of_order_is_decided_in_this_method": false, "net_moment_μB_per_formula_unit": 6.28, "formation_energy_with_spin_orbit_eV_per_atom": -0.627, "band_gap_with_spin_orbit_eV": 0.0, "states_at_fermi_level_with_spin_orbit_per_eV_per_atom": 0.67, "dimensions_of_bonding": 3, "is_polar": false, "nearest_neighbours_Å": {"Co–Br": 2.35, "Pb–Br": 2.93, "Tl–Br": 3.66}, "neighbours": {"Tl": "12 Br (6 at 3.66 and 6 at 3.89 Å) [TlBr₁₂ cuboctahedron]", "Pb": "6 Br at 2.93 Å [PbBr₆ octahedron]", "Co": "4 Br (1 at 2.35 and 3 at 2.40 Å) [CoBr₄ tetrahedron]", "Br1": "1 Co at 2.35 Å and 3 Tl at 3.89 Å", "Br2": "1 Co at 2.40 Å, 1 Pb at 2.93 Å (Co–Br–Pb 118°) and 1 Tl at 3.66 Å"}, "lowest_mixture_of_other_formulas": [{"formula": "CoBr2", "space_group": "P-3m1", "share_of_atoms": 0.5, "formation_energy_eV_per_atom": -0.679, "structure_is_from": "the Materials Project"}, {"formula": "TlPb2Br5", "space_group": "P2_1/c", "share_of_atoms": 0.333, "formation_energy_eV_per_atom": -1.051, "structure_is_from": "the Materials Project"}, {"formula": "TlBr3", "space_group": "C2/m", "share_of_atoms": 0.167, "formation_energy_eV_per_atom": -0.577, "structure_is_by_analogy": true}], "energy_above_that_mixture_meV_per_atom": 120}, "notes_on_the_results": {"notes": ["Through its 12 Br, Tl shares edges with 6 Tl and 6 Co, and corners with 6 Pb. Through its 6 Br, Pb shares corners with 6 Tl and 6 Co. Through its 4 Br, Co shares edges with 3 Tl, and corners with 3 Pb.", "The magnetic order is undecided, since the lowest states are too close to rank with confidence.", "Occupations of the d shells' natural orbitals, out of 1 for each spin, with U = 2.3 eV on Co: Co, majority 1.00 × 2, 0.99 × 3 and minority 0.97 × 2, 0.15, 0.13 × 2.", "The electrons with a U may settle in several states, and this is the lowest that a search found in this cell.", "Its Fermi level lies about 0.2 eV below a gap of about 2.5 eV, with 1 hole between them for every 12 atoms.", "The crystal comes out as a metal with its U, which suits insulators: a U favours moments, and an order of charges or orbitals that would open a gap can be missed."]}, "run_times": {"relaxation_and_ground_state": ["The learned potential PET-OMat, first guess at the structure, which DFT may not use (12 atoms): 6 s on 4 vCPUs (AMD EPYC).", "r²SCAN+U+rVV10 single point, 6 runs (12 atoms, spin-polarised): from 12 s (16 k-points, light settings) to 20 s (32 k-points) on 4 vCPUs (Intel Xeon), summing to 99 s.", "r²SCAN+U+rVV10 single point, 13 runs (spin-polarised, light settings): from 4 s (12 atoms, 98 k-points) to 53 s (24 atoms, 64 k-points) on 16 vCPUs, summing to 2.8 min.", "r²SCAN+U+rVV10 search for the lowest filling of the orbitals, 2 runs (12 atoms, 16 k-points, spin-polarised, light settings): 47 s to 4.5 min each on 4 vCPUs (Intel Xeon).", "r²SCAN+U+rVV10 relaxation, 5 runs (spin-polarised): from 12 s (12 atoms, 256 k-points, 2 steps) to 5.0 min (24 atoms, 128 k-points, 5 steps) on 16 vCPUs, summing to 8.1 min.", "r²SCAN+U+rVV10 single point (12 atoms, 81 k-points, light settings): 39 s on 4 vCPUs (Intel Xeon).", "r²SCAN+U+rVV10 single point with band energies, 3 runs (12 atoms, 256 k-points, spin-polarised): from 28 s (bands at 19 k-points) to 37 s (bands at 49 k-points) on 16 vCPUs (Intel Xeon), summing to 98 s.", "r²SCAN+U+rVV10 single point with density of states (12 atoms, 49 k-points, 392-point k-mesh for the density of states, spin-polarised): 19 s on 16 vCPUs (Intel Xeon).", "r²SCAN+U+rVV10+SOC single point with density of states (12 atoms, 49 k-points, 392-point k-mesh for the density of states): 25 s on 16 vCPUs (AMD EPYC).", "Together these used 4.0 vCPU-hours."]}}